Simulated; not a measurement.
{"property": "adsorption energy beyond DFT", "adsorbate": "CO", "adsorbate_name": "carbon monoxide", "adsorbate_formula": "CO", "surface": "α-cristobalite SiO₂(101) with 4.9 single silanols per nm²", "series": ["Adsorption of light diatomic gases on α-cristobalite SiO₂(101) with 4.9 single silanols per nm², changing the molecule", "Adsorption of CO on hydroxylated crystalline oxides, changing the oxide", "Adsorption of CO on hydroxylated SiO₂, changing its form and face", "Adsorption of CO on the metals, nitrides and oxides that meet in selective deposition, changing the surface", "Adsorption of CO on α-cristobalite SiO₂(101), changing how the surface is ended"], "definition": "The energy of the slab with one adsorbate, less those of the relaxed clean slab and the free adsorbate, so that a negative one means binding. It has no zero-point, thermal or spin–orbit term.", "slab": "The slab was cut from the bulk crystal, with two sheets of tetrahedra. Its lowest layers are held at the bulk's places, and their cut bonds are capped with H. Its top was annealed with the learned potential PET-MAD-S 1.6, and r²SCAN+rVV10 then chose among several forms. Its cell has 64 O, 32 Si and 16 H, and one adsorbate on one side, which is 0.61 per nm².", "structures": "A value beyond DFT is from single points on r²SCAN+rVV10's lattice and structures, and not at its own minimum. The structure with the adsorbate is the lowest found in which it stays whole, from poses that learned potentials proposed. No atom of it is within bonding distance of the surface, and it has no ordinary hydrogen bond.", "methods": {"RPA": "Exact exchange and the RPA's correlation on PBEsol's orbitals, with PAW, cutoffs of 570 eV for the orbitals and 200 eV for the response, and the DFT code's own corrections for that cutoff and for the mesh. It takes the whole slab, without spin, in a cell 20 Å high, with the Γ point, and the free adsorbate in a box. rSE adds renormalised single excitations.", "CCSD(T)-corrected": "The slab's value in RPA+rSE, plus CCSD(T)'s less RPA+rSE's on the slab's atoms that lie round the adsorbate, which are cut alike from the clean slab. With H on their 10 cut bonds they make the cluster H14O12Si7. CCSD(T) is MP2, extrapolated from triple- and quadruple-zeta sets with half of the counterpoise correction, plus its difference from MP2 in the smaller set, with frozen cores, frozen natural orbitals and a tolerance of 1 meV. The sets are correlation-consistent, with diffuse functions on O. The cluster's RPA is extrapolated like its MP2, and its functionals take the larger set.", "the functionals": "Plane-wave PAW DFT, with a dipole correction and Gaussian smearing of 0.01 eV, extrapolated to none. r²SCAN+rVV10 relaxed the slabs at a cutoff of 570 eV with the Γ point. rev-vdW-DF2, RPBE-D3, HSE06-D3 and ωB97M-V are self-consistent single points on those structures, at 510 eV (570 for ωB97M-V). D3 is the dftd3 library's, with zero damping for RPBE and Becke–Johnson damping for HSE06. The free adsorbate is in a box, at Γ. The DFT code's cutoffs are the middle of a smooth edge, and its single points have its search for lower electronic states. The slab's runs have no spin, and that with the adsorbate was tested for a magnetic state."}, "known_errors": {"beyond DFT": "Against 14 measured energies of small molecules on hydroxylated silica, CCSD(T)-corrected erred by 0.43 eV (79%) on average, nearly all by binding too strongly, which missed our marks; r²SCAN+rVV10 erred by 0.51 eV (95%) in the same cases. All but one set a powder against the best site of one patch of glass, which is a hollow or a strained Si. In tests of convergence alone, a finer mesh or a higher response cutoff moved the RPA by 0.01 eV (1%) on average. A larger cluster moved the corrected value by 0.01 eV (1%). It also keeps the difference between RPA+rSE in plane waves and in Gaussians, which was 0.02 eV (2%) on average and 0.09 eV at most.", "the functionals": "Against 14 measured energies of small molecules on hydroxylated silica, r²SCAN+rVV10 failed our check. It missed them by 0.51 eV on average (95% of their mean), mostly binding too strongly, and changes between like cases by 0.30 eV (326%). The other methods' errors in the energies were 83% in rev-vdW-DF2, 78% in RPBE-D3, 101% in HSE06-D3 and 93% in ωB97M-V. All but one of those cases set a powder against the best site of a small patch of glass, which has deep hollows and strained Si. They leave out additions across a Si–O bond, by a rule made after the first results. On quartz, the one crystal, r²SCAN+rVV10's error was 5%. In 76 adsorptions of molecules on silicon and, less often, its oxide and nitride, mostly weak ones, the mean differences from our values corrected to CCSD(T) were 8% (0.05 eV) for r²SCAN+rVV10, 10% for rev-vdW-DF2, 12% for ωB97M-V, 15% for RPBE-D3 and 17% for HSE06-D3. In 70 random cases, two searches that were at least as thorough as this one differed by over 0.05 eV in five (by up to 1.2 eV, or about 50%), and in a sixth only one of them found a minimum with the molecule whole. So a lower structure is missed in a few per cent or more. In 25 cases, 1.3 to 2 times the area moved the energy by 0.02 eV on average (1%), and 0.19 at most. In 27 cases on nine crystalline faces, a slab half as thick again moved it by 0.01 eV on average (1%) and 0.08 at most, but on rutile TiO₂(110) the thickness moved it by up to 0.3 eV (12%)."}, "adsorption_energy_eV": {"CCSD(T)-corrected": -0.18, "RPA+rSE": -0.19, "RPA": -0.15, "r²SCAN+rVV10": -0.22, "rev-vdW-DF2": -0.19, "RPBE-D3": -0.18, "HSE06-D3": -0.24, "ωB97M-V": -0.21}, "agreement": "All the methods agree on the sign.", "parts_of_RPA+rSE_eV": {"without_correlation": 0.08, "RPA_correlation": -0.23, "single_excitations": -0.04}, "the_cluster": {"adsorption_energy_on_it_alone_eV": {"r²SCAN+rVV10": -0.19, "ωB97M-V": -0.17, "Hartree–Fock": 0.05, "MP2": -0.16, "RPA": -0.1, "RPA+rSE": -0.16, "CCSD(T)": -0.15}, "the_slab's_CCSD(T)_value_with_r²SCAN+rVV10_in_place_of_RPA+rSE_eV": -0.19, "whole_counterpoise_correction_of_extrapolated_MP2_eV": 0.009, "largest_T1_diagnostic": 0.018, "structure": {"about": "In Å, with z along the outward normal. The cluster's last 10 H are its caps.", "adsorbate": ["C 0.00 0.00 0.00", "O 1.08 0.30 0.00"], "cluster": ["O -2.16 -2.93 -3.93", "Si -1.36 -1.52 -3.95", "O -2.35 -0.29 -3.61", "Si 3.47 -0.60 -3.35", "Si -0.25 2.60 -3.36", "O 1.21 1.97 -3.08", "O 3.58 0.97 -2.98", "Si 2.76 2.35 -2.85", "Si -2.67 -4.02 -2.84", "O -3.93 1.67 -2.85", "O -0.18 -1.49 -2.85", "Si 1.14 -2.37 -2.50", "Si -2.59 0.85 -2.47", "O 2.41 -1.38 -2.40", "O -1.32 1.84 -2.40", "O 3.00 3.02 -1.39", "O -2.48 -3.43 -1.34", "H 3.90 2.98 -1.06", "H -1.57 -3.35 -1.02", "O 0.79 -3.09 -1.08", "O -2.93 0.20 -1.02", "H 1.16 -3.97 -0.92", "H -2.20 -0.16 -0.52", "H -0.76 -1.33 -5.29", "H 3.03 -0.80 -4.76", "H 4.82 -1.16 -3.12", "H -0.69 2.37 -4.76", "H -0.14 4.04 -3.04", "H 3.22 3.30 -3.89", "H -4.09 -4.38 -3.08", "H -1.89 -5.27 -3.01", "H -4.62 1.65 -3.52", "H 1.34 -3.39 -3.56"]}}, "run_times": ["r²SCAN+rVV10 and ωB97M-V on capped clusters or the free adsorbate, in a quadruple-zeta basis, in the DFT code (35 atoms): 13 s on one H200.", "r²SCAN+rVV10 and ωB97M-V on capped clusters or the free adsorbate, in a quadruple-zeta basis, in the DFT code (2 atoms): 4 s on 16 vCPUs (AMD EPYC).", "MP2 on capped clusters or the adsorbate, in triple- and quadruple-zeta bases, in the DFT code (33 atoms): 78 s on one H200.", "MP2 on capped clusters or the adsorbate, in triple- and quadruple-zeta bases, in the DFT code (2 atoms): 4 s on 16 vCPUs (AMD EPYC).", "the RPA on PBEsol's orbitals, for capped clusters or the adsorbate, in triple- and quadruple-zeta bases, in the DFT code (35 atoms): 104 s on one H200.", "the RPA on PBEsol's orbitals, for capped clusters or the adsorbate, in triple- and quadruple-zeta bases, in the DFT code (2 atoms): 4 s on 16 vCPUs (AMD EPYC).", "CCSD(T) on capped clusters or the free adsorbate, in a triple-zeta basis, in the DFT code (35 atoms): 27 s on one H200.", "CCSD(T) on capped clusters or the free adsorbate, in a triple-zeta basis, in the DFT code (2 atoms): 4 s on 16 vCPUs (AMD EPYC).", "the RPA on PBEsol's orbitals, in the DFT code, 2 runs (112 to 114 atoms): 59 to 65 s each on one H200.", "the RPA on PBEsol's orbitals, for the free adsorbate, in the DFT code (2 atoms): 14 s on one H200."]}